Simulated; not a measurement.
{"material": "amorphous SiO₂/largely crystalline HfO₂ with an oxide layer of 75% Ga and 25% Sn", "family": "dipole layers between amorphous silica and largely crystalline hafnia", "design": {"dopant": "Ga", "codopant": "Sn", "share": 25}, "added_cations_1e14_per_cm2": {"Ga": 5.44, "Sn": 1.81}, "method": "Learned potentials made this structure. NEP89 quenched the two films, and PET-MAD relaxed them, and then, with every mass set to 25 u, melted the middle of the stack at 5000 K, held it at 3200 K for 4.5 ps, cooled it to 1400 K in 9 ps and then to 100 K, and relaxed it. r²SCAN at 500 eV (PAW, Γ point, dipole correction) then relaxed it for up to 12 steps, towards 0.12 eV/Å. Atoms tagged 0 stayed where the potentials put them, and those tagged 2 moved as one body. The undoped stacks' and crystalline oxides' values were calculated beforehand in the DFT code, with the same PAW files. A threshold shift is the vacuum step of a blank, which is the same stack with a layer of HfO₂, less this stack's.", "check_against_measurements": "This method missed its check: for six elements, differences between mean shifts were 0.32 V off, where 0.25 was allowed and predicting no change gives 0.44. That supports a large change's direction, and not its size. The other quantities are unchecked. No measured shift was compared for Ga. No measured shift was compared for Sn.", "limits": "There is no silicon channel, gate metal or fixed charge, and the layer was put at the interface by hand. The potentials have no explicit long-range electrostatics. PET-MAD's energies favour large dipoles more than r²SCAN's do, so it probably exaggerates differences between layers. The slab's free faces can set its gap. The melt's height is fixed by an assumed volume for each oxide, which the added thickness mostly repeats.", "note": "This is one small glass. Its step scatters from glass to glass by 0.6 to 1.2 V, depending on the layer, so only the mean of many is a prediction. A state's shares are as the DFT code divides it among the atoms, and another division would give other shares.", "zero_of_the_shifts": "The blank only adds HfO₂ to HfO₂, which should shift nothing, yet its vacuum step lies 0.26 ± 0.05 V from that of the stack with no layer, for an unknown cause. So the zero of these shifts is unsure by about that much, and those from the blank were mostly more negative than the measured ones.", "threshold_shift_of_all_cells_V": {"mean": 0.078, "standard_error": 0.067, "cells": 119, "mean_from_the_stack_with_no_layer": 0.344}, "left_out_of_the_mean_because": "the gap was under 0.2 eV", "r2SCAN": {"vacuum_step_hafnia_less_silica_eV": -0.089, "slab_gap_eV": 0.017, "highest_filled_state_shares": {"Si": 0.01, "O": 0.61, "Hf": 0.01, "Ga": 0.01, "Sn": 0.36}, "lowest_empty_state_shares": {"Si": 0.0, "O": 0.88, "Hf": 0.03, "Ga": 0.01, "Sn": 0.09}, "threshold_shift_V": -0.872, "largest_force_left_eV_per_angstrom": 0.094, "dopants": {"Ga": {"effective_coordination_number": 4.13, "oxygen_bond_angstrom": 1.863, "share_of_its_oxygens_on_Si": 0.32, "share_of_its_oxygens_on_Hf": 0.59}, "Sn": {"effective_coordination_number": 3.87, "oxygen_bond_angstrom": 2.031, "share_of_its_oxygens_on_Si": 0.17, "share_of_its_oxygens_on_Hf": 0.17}}, "Si_O_Si_bridges": 42, "oxygens_on_one_Si": 11, "O_O_bonds": 0}, "structure_from_the_learned_potentials": {"cell_angstrom": [10.5, 10.5, 29.0], "elements": "Si O Si O O Si Si O Si O O O O Si O Si O O O O Si O Si O O Si Si Si O O O O Si O O Si O O O Si O O O Si O Si O O O O O O O Si Si O O O O O O O Si Si Si O Si O O Si O O Hf Hf Hf Hf Hf O O O Hf Hf O Hf Hf O O O O O O Hf O O O O O O Hf Hf O Hf O O O O O O Hf O O O Hf O Hf O Hf Hf O O O O O Hf O Hf O O O O O Hf Hf O Hf Hf O O O O O O O O O O Ga Ga Sn O O Ga Ga O O O O O Ga O O Sn Ga O O", "tags": "111100101001000000000101111000010101001010100010101100110001111111110011222122222111221121121212111112121112121222121121221212121221122121112122111111111111111111111", "positions_angstrom": [[6.689, 4.761, 9.07], [0.784, 5.724, 10.594], [1.396, 1.61, 11.417], [8.336, 0.874, 12.812], [0.617, 8.298, 5.884], [5.634, 7.336, 8.564], [4.06, 5.325, 10.454], [6.863, 6.361, 9.014], [9.643, 1.277, 13.677], [8.092, 10.269, 7.96], [0.619, 5.64, 6.019], [5.137, 7.989, 9.947], [3.835, 1.949, 5.393], [0.667, 4.243, 6.85], [4.625, 6.351, 7.738], [8.202, 0.136, 6.366], [4.425, 3.103, 7.635], [7.179, 9.641, 5.554], [0.771, 4.534, 8.448], [8.822, 2.155, 8.594], [4.677, 1.736, 8.473], [5.071, 4.634, 9.465], [8.435, 2.931, 7.227], [4.895, 10.413, 11.251], [3.743, 8.141, 12.095], [4.178, 7.461, 13.557], [4.345, 1.447, 11.446], [1.352, 7.004, 6.48], [7.817, 1.752, 6.243], [5.42, 7.312, 5.392], [9.778, 3.491, 6.527], [9.436, 9.055, 11.953], [3.579, 0.453, 6.036], [7.659, 4.278, 12.862], [2.006, 3.444, 6.417], [4.19, 9.027, 10.807], [9.753, 10.49, 5.885], [1.272, 7.04, 8.113], [3.031, 6.355, 9.86], [5.799, 8.831, 5.958], [5.256, 2.465, 12.272], [2.869, 7.014, 5.931], [2.847, 1.324, 12.06], [7.788, 0.97, 9.008], [6.238, 1.427, 8.797], [0.658, 9.84, 6.381], [7.278, 4.148, 10.395], [2.009, 0.063, 5.827], [9.654, 3.803, 10.866], [0.725, 9.852, 7.99], [7.9, 0.22, 10.437], [6.941, 9.105, 12.601], [3.978, 0.544, 7.614], [3.627, 3.347, 6.239], [0.501, 4.2, 10.088], [0.972, 0.528, 10.272], [5.976, 8.555, 7.551], [4.214, 4.76, 5.64], [7.401, 4.099, 7.75], [3.014, 9.452, 9.722], [9.29, 7.975, 19.587], [4.024, 1.966, 9.913], [8.391, 4.661, 11.481], [1.467, 6.87, 9.7], [8.119, 10.018, 11.949], [4.802, 8.658, 14.492], [1.396, 9.69, 9.513], [8.723, 6.213, 11.382], [4.566, 9.791, 5.476], [4.319, 6.324, 6.136], [1.525, 3.063, 10.6], [0.923, 8.287, 10.228], [6.836, 4.48, 22.076], [9.423, 2.727, 23.175], [4.173, 9.729, 23.167], [2.693, 4.542, 18.417], [9.425, 9.726, 23.172], [8.276, 0.98, 23.6], [5.427, 6.228, 21.592], [2.705, 6.229, 21.787], [1.589, 4.48, 22.079], [5.396, 6.233, 19.464], [3.909, 2.896, 17.603], [10.341, 2.609, 19.381], [9.422, 6.226, 23.174], [5.467, 4.482, 23.551], [6.632, 8.028, 19.881], [1.294, 4.608, 19.98], [0.217, 7.982, 23.541], [0.545, 4.754, 15.667], [9.69, 2.081, 17.306], [1.59, 7.98, 22.071], [5.567, 6.534, 13.415], [8.275, 4.48, 23.603], [8.326, 7.006, 14.103], [0.216, 4.475, 23.548], [4.091, 4.954, 11.946], [9.384, 0.946, 19.727], [2.723, 7.909, 18.433], [2.452, 1.103, 18.07], [6.516, 3.146, 17.768], [6.838, 7.975, 22.072], [3.98, 6.21, 17.99], [2.702, 2.732, 21.791], [6.577, 9.755, 17.941], [1.552, 0.817, 16.372], [4.105, 4.381, 19.793], [0.178, 2.722, 21.593], [5.365, 2.692, 19.443], [7.957, 6.226, 21.781], [1.599, 9.635, 18.296], [5.424, 2.738, 21.591], [6.84, 0.98, 22.073], [2.702, 9.73, 21.779], [10.429, 9.754, 19.465], [5.466, 0.981, 23.54], [7.937, 8.182, 18.0], [5.31, 9.787, 19.485], [8.276, 7.972, 23.6], [9.327, 4.469, 19.015], [7.952, 2.731, 21.786], [3.026, 7.983, 23.598], [4.037, 9.328, 17.575], [4.173, 2.731, 23.177], [1.333, 7.844, 19.992], [1.587, 0.979, 22.073], [5.389, 1.037, 15.829], [3.026, 0.978, 23.598], [6.907, 6.3, 18.046], [0.175, 9.731, 21.587], [5.467, 7.98, 23.544], [5.434, 9.668, 16.203], [5.706, 4.245, 13.163], [3.026, 4.483, 23.608], [4.174, 6.23, 23.177], [10.478, 6.256, 19.339], [5.425, 9.725, 21.584], [1.373, 1.054, 19.89], [9.442, 9.679, 17.627], [6.625, 4.479, 19.945], [0.182, 6.225, 21.594], [1.474, 2.899, 18.165], [0.216, 0.975, 23.546], [7.949, 9.727, 21.79], [2.979, 6.679, 14.244], [7.032, 8.433, 15.897], [9.426, 7.369, 12.604], [9.803, 3.334, 15.999], [1.695, 5.103, 13.853], [1.492, 6.242, 18.004], [0.193, 6.555, 13.752], [7.701, 4.596, 18.03], [6.771, 7.981, 14.071], [4.135, 0.954, 19.283], [5.283, 3.888, 14.961], [0.359, 1.521, 12.597], [6.483, 1.021, 20.035], [8.434, 4.6, 16.25], [10.259, 0.403, 16.48], [9.486, 2.713, 14.358], [9.483, 6.934, 17.304], [9.534, 6.174, 15.49], [5.334, 2.755, 16.353], [9.841, 0.099, 14.756], [4.113, 8.02, 19.838]]}, "structure_after_r2SCAN": {"cell_angstrom": [10.5, 10.5, 29.0], "elements": "Si O Si O O Si Si O Si O O O O Si O Si O O O O Si O Si O O Si Si Si O O O O Si O O Si O O O Si O O O Si O Si O O O O O O O Si Si O O O O O O O Si Si Si O Si O O Si O O Hf Hf Hf Hf Hf O O O Hf Hf O Hf Hf O O O O O O Hf O O O O O O Hf Hf O Hf O O O O O O Hf O O O Hf O Hf O Hf Hf O O O O O Hf O Hf O O O O O Hf Hf O Hf Hf O O O O O O O O O O Ga Ga Sn O O Ga Ga O O O O O Ga O O Sn Ga O O", "tags": "111100101001000000000101111000010101001010100010101100110001111111110011222122222111221121121212111112121112121222121121221212121221122121112122111111111111111111111", "positions_angstrom": [[6.694, 4.765, 9.065], [0.835, 5.759, 10.6], [1.466, 1.678, 11.372], [8.332, 1.059, 12.802], [0.617, 8.298, 5.884], [5.634, 7.336, 8.564], [4.013, 5.294, 10.411], [6.863, 6.361, 9.014], [9.681, 1.476, 13.592], [8.092, 10.269, 7.96], [0.619, 5.64, 6.019], [5.162, 8.017, 9.945], [3.835, 1.949, 5.393], [0.667, 4.243, 6.85], [4.625, 6.351, 7.738], [8.202, 0.136, 6.366], [4.425, 3.103, 7.635], [7.179, 9.641, 5.554], [0.771, 4.534, 8.448], [8.822, 2.155, 8.594], [4.677, 1.736, 8.473], [5.078, 4.621, 9.48], [8.435, 2.931, 7.227], [4.892, 10.464, 11.207], [3.67, 8.238, 12.036], [4.197, 7.63, 13.482], [4.374, 1.504, 11.43], [1.352, 7.004, 6.48], [7.817, 1.752, 6.243], [5.42, 7.312, 5.392], [9.778, 3.491, 6.527], [9.461, 9.248, 11.931], [3.579, 0.453, 6.036], [7.718, 4.446, 12.846], [2.006, 3.444, 6.417], [4.199, 9.077, 10.746], [9.753, 10.49, 5.885], [1.272, 7.04, 8.113], [3.052, 6.38, 9.816], [5.799, 8.831, 5.958], [5.31, 2.542, 12.207], [2.869, 7.014, 5.931], [2.888, 1.406, 12.084], [7.788, 0.97, 9.008], [6.238, 1.427, 8.797], [0.658, 9.84, 6.381], [7.296, 4.202, 10.41], [2.009, 0.063, 5.827], [9.684, 3.867, 10.852], [0.725, 9.852, 7.99], [7.901, 0.308, 10.449], [6.942, 9.283, 12.572], [3.978, 0.544, 7.614], [3.627, 3.347, 6.239], [0.534, 4.245, 10.075], [1.081, 0.588, 10.226], [5.976, 8.555, 7.551], [4.214, 4.76, 5.64], [7.401, 4.099, 7.75], [3.042, 9.45, 9.634], [9.327, 8.426, 19.391], [4.014, 2.002, 9.902], [8.438, 4.76, 11.444], [1.489, 6.912, 9.689], [8.131, 10.184, 11.956], [4.75, 8.853, 14.412], [1.427, 9.719, 9.485], [8.785, 6.309, 11.268], [4.566, 9.791, 5.476], [4.319, 6.324, 6.136], [1.589, 3.139, 10.586], [0.948, 8.327, 10.233], [6.897, 4.985, 21.832], [9.485, 3.232, 22.931], [4.234, 10.234, 22.924], [2.741, 5.04, 18.163], [9.487, 10.232, 22.928], [8.338, 1.486, 23.356], [5.488, 6.733, 21.348], [2.766, 6.734, 21.544], [1.651, 4.985, 21.835], [5.422, 6.736, 19.222], [3.984, 3.282, 17.406], [10.434, 3.149, 19.177], [9.484, 6.731, 22.93], [5.528, 4.988, 23.307], [6.668, 8.524, 19.631], [1.357, 5.095, 19.719], [0.278, 8.487, 23.297], [0.602, 5.076, 15.517], [9.74, 2.488, 17.196], [1.651, 8.485, 21.827], [5.574, 6.725, 13.289], [8.336, 4.985, 23.359], [8.332, 7.171, 13.964], [0.277, 4.98, 23.305], [4.026, 5.003, 11.926], [9.458, 1.447, 19.586], [2.754, 8.42, 18.157], [2.536, 1.543, 17.864], [6.586, 3.556, 17.555], [6.9, 8.48, 21.829], [4.028, 6.737, 17.721], [2.764, 3.237, 21.547], [6.567, 10.19, 17.688], [1.55, 1.454, 16.127], [4.162, 4.91, 19.513], [0.239, 3.227, 21.349], [5.397, 3.194, 19.228], [8.018, 6.731, 21.537], [1.545, 10.119, 17.923], [5.485, 3.243, 21.348], [6.901, 1.485, 21.829], [2.764, 10.236, 21.536], [10.481, 10.185, 19.256], [5.527, 1.486, 23.296], [7.933, 8.628, 17.81], [5.339, 10.28, 19.265], [8.338, 8.478, 23.356], [9.394, 4.955, 18.814], [8.013, 3.237, 21.542], [3.087, 8.489, 23.354], [3.999, 9.971, 17.331], [4.234, 3.236, 22.934], [1.381, 8.388, 19.714], [1.648, 1.485, 21.83], [5.51, 1.416, 15.54], [3.087, 1.483, 23.355], [6.954, 6.742, 17.827], [0.236, 10.236, 21.343], [5.528, 8.485, 23.3], [5.468, 10.065, 15.965], [5.745, 4.372, 13.012], [3.087, 4.988, 23.364], [4.236, 6.735, 22.933], [10.529, 6.753, 19.129], [5.487, 10.231, 21.341], [1.394, 1.48, 19.634], [9.39, 10.166, 17.5], [6.68, 4.956, 19.682], [0.243, 6.73, 21.35], [1.564, 3.362, 17.957], [0.278, 1.48, 23.303], [8.01, 10.232, 21.547], [3.031, 6.819, 14.241], [7.067, 8.764, 15.734], [9.408, 7.535, 12.449], [9.808, 3.677, 15.833], [1.671, 5.44, 13.76], [1.537, 6.729, 17.755], [0.255, 6.893, 13.621], [7.725, 5.031, 17.902], [6.769, 8.138, 13.997], [4.137, 1.453, 19.213], [5.24, 4.229, 14.805], [0.368, 1.613, 12.492], [6.557, 1.514, 19.744], [8.5, 4.978, 16.108], [10.306, 0.815, 16.376], [9.597, 2.944, 14.23], [9.553, 7.419, 17.111], [9.579, 6.536, 15.378], [5.413, 3.094, 16.176], [9.893, 0.328, 14.7], [4.144, 8.536, 19.547]]}, "run_times": ["melt and quench of 2 cells with the learned potential PET-MAD, 64 runs (165 atoms): 4,170 to 7,216 s each on 4 vCPUs (AMD EPYC).", "r²SCAN relaxation, 128 runs (165 atoms): 129 to 1,462 s each on 16 vCPUs (AMD EPYC, Intel Xeon).", "HSE06 single point, 4 runs (165 atoms): 573 to 1,313 s each on 16 vCPUs (AMD EPYC, Intel Xeon)."]}